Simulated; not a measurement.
{"formula": "YZrGa4", "space_group": "Immm", "property": "relaxed structure and formation energy", "method": {"name": "r²SCAN", "program": "dft", "known_error": "On alloys and other crystals with few anions or none in our tests, it missed measured formation enthalpies by 0.05 eV per atom and volumes by 1.5% on average. Its competing phases and elements may have used any of our builds. Put on one zero, their energies agreed within 0.13 meV per atom in nine of ten, but about one magnetic run in fifty ended in another state."}, "notes": ["A learned potential took the relaxation's first steps, and DFT finished it. No distortion of lower symmetry was looked for, except any that an order of spins or orbitals brings, so the crystal may be unstable against one.", "The hull is built from a list of measured and predicted phases of these elements, in the same method. Most of those were relaxed by a learned potential and then loosely by DFT, which in a few left the potential's cell as it was.", "In our tests the cohesive energies of 22 transition metals missed by 0.4 eV per atom on average, and a compound carries its elements' errors in proportion.", "The states at the Fermi level are averaged over about 0.1 eV.", "The formation energy is relative to hcp Y (ferromagnetic in r²SCAN, unlike the real metal; the moments lower that metal by about 40 meV per Y atom), ω-Zr (lower in r²SCAN than its usual form) and α-Ga.", "Our list of phases has no other structure of this formula, so none was compared."], "values": {"formation_energy_eV_per_atom": -0.646, "energy_above_hull_meV_per_atom": 62, "cohesive_energy_eV_per_atom": 4.17, "band_gap_eV": 0.0, "states_at_fermi_level_per_eV_per_atom": 0.31, "unenhanced_sommerfeld_coefficient_mJ_per_K2_per_mol_of_atoms": 0.72, "density_g_per_cm3": 6.65, "volume_Å3_per_atom": 19.09, "magnetic_order": "none", "dimensions_of_bonding": 3, "is_polar": false, "nearest_neighbours_Å": {"Ga–Ga": 2.38, "Zr–Ga": 3.06, "Y–Ga": 3.07}, "neighbours": {"Y": "12 Ga (4 at 3.07 and 8 at 3.08 Å)", "Zr": "12 Ga (8 at 3.06 and 4 at 3.09 Å)", "Ga": "3 Ga (1 at 2.38 and 2 at 2.39 Å), 3 Zr (2 at 3.06 and 1 at 3.09 Å) and 3 Y (1 at 3.07 and 2 at 3.08 Å)"}, "shortest_distances_of_other_pairs_Å": {"Y–Zr": 3.88}, "lowest_mixture_of_other_formulas": [{"formula": "YGa2", "space_group": "P6/mmm", "share_of_atoms": 0.5, "formation_energy_eV_per_atom": -0.773, "structure_is_from": "the Materials Project"}, {"formula": "ZrGa2", "space_group": "Imma", "share_of_atoms": 0.5, "formation_energy_eV_per_atom": -0.642, "structure_is_from": "our own calculations"}], "energy_above_that_mixture_meV_per_atom": 62}, "structure": {"cell": {"a": 4.118, "b": 7.166, "c": 7.764}, "sites": [["Y", "2a", 0, 0, 0], ["Zr", "2c", 0.5, 0.5, 0], ["Ga", "8l", 0, 0.334, 0.2475]], "relaxed_in": "r²SCAN", "before_relaxation": {"source": "a calculated one from the Alexandria database", "space_group": "Immm", "cell": {"a": 4.169, "b": 7.253, "c": 7.699}, "sites": [["Y", "2a", 0, 0, 0], ["Zr", "2c", 0.5, 0.5, 0], ["Ga", "8l", 0, 0.3341, 0.2466]]}}, "notes_on_the_results": {"notes": ["The ZrGa₂ in the mixture lies 26 meV per atom below a measured form, which is in space group Cmmm (COD 1522709).", "No lower state came from starting with parallel or opposed spins."]}, "run_times": {"relaxation_and_ground_state": ["The learned potential PET-MAD, first guess at the structure, which DFT may not use (6 atoms): 10 s on 4 vCPUs (Intel Xeon).", "r²SCAN single point, 8 runs: from 6 s (6 atoms, 360 k-points, light settings) to 21 s (12 atoms, 160 k-points, spin-polarised, light settings) on 4 vCPUs (AMD EPYC), summing to 79 s.", "r²SCAN single point, 3 runs (12 atoms, spin-polarised, light settings): from 9 s to 14 s (both of those: 180 k-points) on 16 vCPUs (AMD EPYC), summing to 32 s.", "r²SCAN relaxation (6 atoms, 375 k-points, 6 steps): 16 s on 4 vCPUs (AMD EPYC).", "r²SCAN single point with band energies (6 atoms, 500 k-points, bands at 317 k-points): 8 s on 16 vCPUs (AMD EPYC).", "Together these used 18 vCPU-minutes."]}}